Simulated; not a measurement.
{"formula": "MgCuP", "space_group": "Pnma", "property": "point defect", "of": {"defect": "Si on P's site"}, "method": {"name": "HSE06 supercell at one k-point, with the atoms held where r²SCAN left them after a search in PBEsol, and corrected for its size", "program": "VASP 6.6.1, with our DFT code for the band gap and the permittivities, our DFT code for the step to the valence-band top, and pydefect 0.10.1 for the correction", "known_error": "Only two deep acceptors' levels were checked, which were 0.06 and 0.13 eV deeper than measured. Any check of this hybrid's levels against measurement, here or in the notes, used r²SCAN's step from the supercell's highest filled level to the valence-band top. None was repeated with the hybrid's own step, which is used here. That step is calculated in our DFT code, and is taken to be the same in VASP."}, "notes": ["Charges from +1 to −1 were calculated, in a supercell of 48 atoms whose images lie 9.6 Å apart. There, at one mean-value k-point, away from Γ, VASP relaxed six defect structures with PBEsol, and then, with r²SCAN, the best at each charge that the defect held. A relaxation stops, often at its first step in the second functional, once it is predicted to gain under 4 meV more in the first or 8 meV in the second, and that gain is counted. One that runs out of steps may have up to 50 meV left. The size correction (after Kumagai and Oba) uses a static permittivity of 20 to 23 by axis.", "Only the nearest neighbours are listed, so longer bonds may be left out.", "A shallow level's depth isn't the hybrid's own, since the model takes its mass and permittivity from the study in r²SCAN."], "caution": "The crystal's structure or ground state is in some doubt; see the notes after the results.", "values": {"host_band_gap_eV": 0.49, "stable_charges": [0, -1], "transition_levels": [{"charges": "0/-1", "above_valence_band_eV": 0.01, "below_conduction_band_eV": 0.48, "kind": "shallow acceptor"}]}, "structure": {"cell": {"a": 6.494, "b": 3.824, "c": 7.089}, "sites": [["Mg", "4c", 0.0311, 0.25, 0.1802], ["Cu", "4c", 0.1253, 0.25, 0.5615], ["P", "4c", 0.2537, 0.25, 0.8785]], "relaxed_in": "r²SCAN", "starting_structure": "a calculated one from the Materials Project"}, "ground_state": {"method": "r²SCAN", "program": "our DFT code", "energy_above_hull_meV_per_atom": 0, "magnetic_order": "none"}, "notes_on_the_results": {"notes": ["VASP then ran HSE06 on two of the defect's structures and on the perfect cell, with the atoms held. Those are the states that were stable in r²SCAN or might become so, and the hybrid hasn't tested any other charge. The valence-band top is the perfect cell's highest level, moved by HSE06's own step from its k-point to the true top, and the gap of 0.5 eV is HSE06's by our DFT code. The step from the perfect cell's highest filled level to the valence-band top is 0.52 eV, by two HSE06 runs in our DFT code on r²SCAN's structures: the perfect supercell at its one k-point, and the crystal's own cell on a k-mesh. Having only one k-point shifts that level, usually downwards through the exact exchange, and counting the step from it cancels that error.", "As the Fermi level rises through the gap, the defect's charge goes from 0 to −1. (0/−1) is shallow: no deeper state of its hole was found, and a hydrogen-like model with a calculated band mass of 0.4 free-electron masses binds it by roughly 0.012 eV. No positive state was found to be stable in the gap.", "Counting from the valence-band top, the study from r²SCAN's energies, in the same gap, has (0/−1) shallow, about 0.012 eV from the valence-band top by a hydrogen-like model.", "At a charge of −1, it has 4 Cu at 2.40 to 2.43 Å and 5 Mg at 2.61 to 2.73 Å, where P had 4 Cu at 2.40 to 2.45 Å and 5 Mg at 2.58 to 2.75 Å.", "The remaining notes are on the crystal's structure and ground state.", "In r²SCAN, a gap as narrow as this crystal's is often half the real one, or less."]}, "run_times": {"this_property": ["Our DFT code, r²SCAN single point (12 atoms, 54 k-points): 8 s on 4 vCPUs (AMD EPYC).", "Our DFT code, HSE06 single point with band energies (12 atoms, 108 k-points, bands at 3 k-points): 89 s on 16 vCPUs (AMD EPYC).", "Our DFT code, r²SCAN single point with band energies (12 atoms, 108 k-points, bands at 4 k-points): 9 s on 4 vCPUs (AMD EPYC).", "Our DFT code, r²SCAN DFPT Γ-point phonons, permittivity and Born charges with their ground state (12 atoms, 128 k-points, 432-point k-mesh for the density and further k-points of its own for the field's response): 1.9 min on 16 vCPUs (AMD EPYC).", "pydefect, finite-size charge corrections, 6 runs: 3 s each on 4 vCPUs (AMD EPYC), summing to 18 s.", "Our DFT code, HSE06 single point of the perfect supercell for the step to the valence-band top (48 atoms, 1 k-point): 59 s on 16 vCPUs (Intel Xeon).", "Our DFT code, HSE06 single point with band edges for the step to the valence-band top (12 atoms, 112 k-points): 2.4 min on 16 vCPUs (Intel Xeon).", "Its runs, timed or not, include those on the perfect crystal, and the semilocal search for the defect's structures."]}}